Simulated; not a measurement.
{"formula": "Ni3InGe2", "space_group": "P6/mmm", "property": "optical response and colour of a metal", "method": {"name": "r²SCAN", "program": "dft", "known_error": "In our tests on 21 metals, its reflectance near 633 nm missed the measured one by 4 percentage points in the median, but by 19 to 28 in copper, TiN and AuAl₂, and in an earlier test by 38 in VN."}, "notes": ["The spectrum is that of independent particles, without local fields or spin–orbit coupling. The free electrons' damping isn't calculated, but taken as 0.1 eV. The transitions between bands are smeared by 0.1 eV, and their lifetimes, which would smooth peaks and dips, are left out.", "A reflectance is a flat surface's at normal incidence, and the colour is that of its mirror reflection in daylight. They and ε are means over polarisations. The film is free-standing and has that mean ε, and the sunlight is AM1.5G. The sphere is far smaller than the wavelength, and a value for a range is a mean over photon energy. The dip is the lowest clear local minimum from 390 to 750 nm, and its place is only rough.", "The lowest plasmon is taken as the first energy at which ε₁ rises through zero with an ε₂ under 2, or under 5 if that zero is sharp. The strongest peak of energy loss can lie far higher. Over 8 eV ε₁ often grazes zero, so the plasmon can be many eV wide, and another zero could have counted. Its energy hasn't been tested against measurement."], "values": {"unscreened_plasma_energy_of_free_electrons_eV": 4.76, "least_unscreened_plasma_energy_over_polarisations_eV": 3.36, "polarisation_of_plasmon_and_onset": "along c", "lowest_plasmon_eV": 15.54, "interband_onset_eV": null, "reflectance_percent": {"450 nm": 35, "550 nm": 57, "633 nm": 62, "650 nm": 62}, "permittivity_at_633_nm": {"ε1": -6.8, "ε2": 16}, "dip_in_reflectance": {"wavelength_nm": 440, "reflectance_percent": 35}, "interband_ε2": {"0.5 eV": 42, "0.75 eV": 42, "1 eV": 33, "1.25 eV": 30, "1.5 eV": 29, "2 eV": 15, "3 eV": 8.9, "5 eV": 14}, "plasmonic_quality_−ε1/ε2_at_633_nm": 0.42, "colour_CIELAB": {"L*": 80, "a*": -1, "b*": 21, "C*": 21}, "sunlight_absorbed_by_an_opaque_piece_percent": 41, "daylight_through_a_10_nm_film_percent": 35, "width_of_hyperbolic_range_eV": 0.0, "absorption_of_a_small_sphere_in_water_um2_per_um3": {"400 to 700 nm": 22, "700 to 1350 nm": 4.5}, "mean_interband_ε2_from_800_to_2500_nm": 35}, "structure": {"cell": {"a": 5.17, "c": 3.814}, "sites": [["Ni", "3f", 0.5, 0, 0], ["In", "1a", 0, 0, 0], ["Ge", "2d", "1/3", "2/3", 0.5]], "relaxed_in": "r²SCAN", "starting_structure": "a calculated one, made by putting other elements into a structure from the Materials Project or the Crystallography Open Database and relaxing it with the learned potential PET-OMat"}, "ground_state": {"method": "r²SCAN", "program": "dft", "energy_above_hull_meV_per_atom": 0, "magnetic_order": "none"}, "notes_on_the_results": {"notes": ["The free electrons' plasma energy is 4.76 eV (3.4 across c and 6.7 along c). The plasmon is given for light polarised along c, where the crystal conducts best. That polarisation's ε₁ first rises through zero at 3.10 eV, but with an ε₂ of 7.3 that is too damped to count as a plasmon. The lowest zero that is sharp, or has little loss, is the plasmon at 15.54 eV.", "Up to 8 eV, the mean ε₂ of the transitions between bands has local peaks of 45 at 0.6 eV and 16 at 4.5 eV. For light polarised along c, the ε₂ of the transitions between bands is already over 1 at 0.3 eV, the lowest energy that is looked at, so no onset is given. A clear window, in which it stays under 1 just above the plasmon, is looked for only where the plasmon lies under 5 eV.", "At 633 nm, by axis, ε is −2.8 + 19i across c and −15 + 11i along c. Depending on the polarisation, it reflects 56% across c and 76% along c, a contrast of 20 points.", "Between 0.5 and 5 eV, a small sphere of it in water absorbs with its most prominent peak at 2.53 eV, where its cross-section for each volume is 32 μm² per μm³ and ε is −3.4 + 6.9i for the polarisation that absorbs most. The sphere's plasmon needs ε₁ near −3.5 and a small ε₂.", "From 0.54 eV to 1.42 eV, ε₁ is negative for one polarisation and positive for another, and that is the widest of several such stretches. But to count as hyperbolic it has to be larger in size than ε₂ in both, and no such range is 0.05 eV wide. Within that stretch it comes nearest at 1.28 eV, where ε is 6.1 + 30i across c and −21 + 32i along c."]}, "run_times": {"this_property": ["r²SCAN single point with independent-particle optics (6 atoms, 972 k-points, 92 bands, k·p interpolation between the k-points): 71 s on 4 vCPUs (AMD EPYC)."]}}